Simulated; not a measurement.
{"formula": "C10H22N2O", "space_group": "C2/c", "property": "effective masses", "method": {"name": "r²SCAN+rVV10 without spin–orbit coupling or phonons, as the bare bands' conductivity masses, averaged over each edge's carriers at 300 K", "program": "The DFT code and BoltzTraP2 26.3.1"}, "notes": ["A carrier's mass is the harmonic mean over directions.", "The distance to the next band is the least at one k-point, among the states within 0.1 eV of the edge.", "Values are capped at 50 mₑ. A heavier mass is only rough, and the interpolation's noise can make it far too light.", "Coordinates of k are in the reciprocal axes of the conventional cell.", "The remaining notes are on the crystal's structure and ground state.", "In a crystal of molecules, the gap in r²SCAN+rVV10 was typically 35 to 45% narrower than by G₀W₀ in our tests."], "caution": "Some of these results are doubtful; see the notes after them.", "values": {"electron_mass_mₑ": 0.76, "electron_masses_by_direction_mₑ": {"along b": 0.66, "at 14° from the normal to the ab plane": 0.7, "at 14° from a": 0.96}, "electron_density_of_states_mass_mₑ": 0.73, "effective_density_of_conduction_states_at_300_K_per_cm3": 1.6e+19, "conduction_bottom_at": "Γ", "distance_to_the_next_conduction_band_eV": 0.3, "hole_mass_mₑ": 7.4, "hole_masses_by_direction_mₑ": {"along b": 3.4, "along c": 8.9, "along a": "over 50"}, "hole_density_of_states_mass_mₑ": 8.7, "effective_density_of_valence_states_at_300_K_per_cm3": 6.4e+20, "valence_top_at": "near k = (0, 0.5, 0)", "distance_to_the_next_valence_band_eV": 0.0}, "structure": {"cell": {"a": 15.426, "b": 4.912, "c": 13.588, "beta": 91.56}, "sites": [["C", "8f", 0.0172, 0.3736, 0.0268], ["C", "8f", 0.1129, 0.4076, 0.0532], ["C", "8f", 0.1251, 0.277, 0.4085], ["C", "8f", 0.1638, 0.477, 0.962], ["C", "8f", 0.1721, 0.2138, 0.3147], ["H", "8f", 0.0165, 0.3566, 0.8026], ["H", "8f", 0.0092, 0.2019, 0.9745], ["H", "8f", 0.0081, 0.1729, 0.3449], ["H", "8f", 0.1191, 0.4271, 0.6073], ["H", "8f", 0.1306, 0.1013, 0.4591], ["H", "8f", 0.1382, 0.2231, 0.0892], ["H", "8f", 0.143, 0.0392, 0.2764], ["H", "8f", 0.1633, 0.305, 0.9105], ["H", "8f", 0.1686, 0.3895, 0.2655], ["H", "8f", 0.2403, 0.1693, 0.3311], ["H", "8f", 0.2317, 0.4818, 0.482], ["O", "4e", 0, 0.7733, 0.25], ["N", "8f", 0.0332, 0.3311, 0.3851]], "relaxed_in": "r²SCAN+rVV10", "starting_structure": "a measured one from the Crystallography Open Database"}, "ground_state": {"method": "r²SCAN+rVV10", "program": "dft", "energy_above_hull_meV_per_atom": 65, "magnetic_order": "none"}, "notes_on_the_results": {"notes": ["Holes, whose edge lies at a point near k = (0, 0.5, 0): 3.43 mₑ along b, 8.95 along c and 400 along a, with a harmonic mean of 7.40. Their density-of-states mass, with all bands and valleys, is 8.66 mₑ. At the edge's own wavevector, the next band lies 0.12 eV lower. Among the states within 0.1 eV of the edge, that vertical distance falls to zero.", "The remaining notes are on the crystal's structure and ground state.", "Its volume ends 7% smaller than in the measured structure from which it began. The calculation leaves out thermal and zero-point expansion."], "on_the_method": {"known_error": "We have no test on crystals of molecules or on bands as narrow as its holes', whose masses depend strongly on the functional, and whose real carriers often hop as small polarons."}}, "run_times": {"this_property": ["r²SCAN+rVV10 single point with band energies, 7 runs (70 atoms, 24 k-points): from 7 s (bands at 12 k-points) to 41 s (bands at 320 k-points) on 16 vCPUs, summing to 2.7 min.", "BoltzTraP2, band interpolation and Boltzmann transport (70 atoms, 6 bands, 450 irreducible k-points): 9 s on 4 vCPUs (Intel Xeon).", "Together these used 44 vCPU-minutes."]}}